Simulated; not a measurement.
{"formula": "C10H14N4O4S", "space_group": "Fdd2", "property": "refractive index and optical absorption", "method": {"name": "r²SCAN+rVV10 by independent particles, moved to HSE06's gap, without excitons, local fields, phonons or spin–orbit coupling", "program": "dft", "known_error": "In our tests on three crystals of molecules or rare-gas atoms the refractive index was 6 to 9% too high, partly because their relaxed cells are denser than the measured ones."}, "notes": ["Local fields, which are strong in a molecule or a molecular ion, would lower the index most along its bonds, and can halve the birefringence, though they hardly changed a carbonate's.", "The onsets rest on HSE06's gap, which is too narrow in such crystals, and leave out excitons, which lower a real edge and so take back much of that error, or reverse it. In our two tests, that gap lay 0.3 and 0.4 eV above the measured edge of absorption.", "Coordinates of k are in the reciprocal axes of the conventional cell.", "The remaining notes are on the crystal's structure and ground state.", "In a crystal of molecules, the gap in r²SCAN+rVV10 was typically 35 to 45% narrower than by G₀W₀ in our tests."], "values": {"refractive_index_at_long_wavelengths": 1.72, "electronic_permittivity": 2.94, "refractive_index_at_589_nm": 1.76, "refractive_index_at_589_nm_by_polarisation": {"along a": 1.7, "along b": 1.84, "along c": 1.74}, "birefringence_at_long_wavelengths": 0.115, "birefringence_at_589_nm": 0.133, "abbe_number": 21, "onset_of_direct_absorption_at_1_per_μm_eV": 4.08, "onset_above_band_gap_eV": 0.01, "onset_of_direct_absorption_at_10_per_μm_eV": 4.15, "direct_absorption_at_589_nm_per_μm": 0, "efficiency_of_an_ideal_solar_cell_0.5_μm_thick_by_direct_absorption_percent": 0.0}, "structure": {"cell": {"a": 12.583, "b": 16.471, "c": 11.981}, "sites": [["C", "16b", 0.0211, 0.1328, 0], ["C", "16b", 0.0757, 0.2224, 0.8549], ["C", "16b", 0.0792, 0.3482, 0.1387], ["C", "16b", 0.101, 0.0794, 0.9766], ["C", "16b", 0.0917, 0.4179, 0.0775], ["H", "16b", 0.0091, 0.336, 0.8277], ["H", "16b", 0.0374, 0.3766, 0.5649], ["H", "16b", 0.0142, 0.3074, 0.1189], ["H", "16b", 0.0567, 0.2615, 0.4554], ["H", "16b", 0.0402, 0.4322, 0.0079], ["H", "16b", 0.1079, 0.3057, 0.7352], ["H", "16b", 0.1079, 0.0243, 0.0249], ["O", "16b", 0.053, 0.062, 0.3547], ["O", "16b", 0.0812, 0.4595, 0.713], ["N", "16b", 0.0103, 0.2022, 0.9405], ["N", "16b", 0.0585, 0.2913, 0.7994], ["S", "8a", 0, 0, 0.2837]], "relaxed_in": "r²SCAN+rVV10", "starting_structure": "a measured one from the Crystallography Open Database"}, "ground_state": {"method": "r²SCAN+rVV10", "program": "dft", "energy_above_hull_meV_per_atom": 149, "magnetic_order": "none"}, "notes_on_the_results": {"notes": ["Every transition is moved up by 0.81 eV, which makes the least direct gap 4.08 eV, as in HSE06. That is also its band gap.", "The transition across r²SCAN+rVV10's least direct gap, at the zone-boundary point k = (0, 1, 0), is weak: its Kane energy 2|p|²/m is 0.30 eV, as a mean over polarisations (0.01 along a, 0.17 along b and 0.71 along c). Several states lie at each end, and the Kane energy is summed over those at one end. The first transition at that point whose mean Kane energy is 1 eV or more lies 1.18 eV higher. But absorption is strong just above that gap, so the transition across the least direct gap doesn't describe the edge.", "The polarisations' onsets lie close together: their spread, from where one reaches 1 per μm to where all do, is 0.06 eV.", "Up to 11 eV, the mean ε₂, smoothed by 0.1 eV, has 5 peaks, of which the lowest in energy and the most prominent are 3.3 at 4.4 eV, 3.7 at 5.6 eV, 2.0 at 6.5 eV and 2.0 at 7.7 eV."]}, "run_times": {"this_property": ["HSE06 single point with band energies (66 atoms, 16 k-points, bands at 2 k-points): 65 s on 32 vCPUs (Intel Xeon).", "r²SCAN+rVV10 single point with independent-particle optics (66 atoms, 32 k-points, 258 bands, k·p interpolation between the k-points): 71 s on 16 vCPUs (Intel Xeon).", "r²SCAN+rVV10 single point with independent-particle optics (66 atoms, 32 k-points, 1 k-point for the optics, 91 empty bands): 49 s on 16 vCPUs (Intel Xeon).", "Together these used 67 vCPU-minutes."]}}